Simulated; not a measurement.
{"material": "amorphous SiO₂/largely crystalline HfO₂ with an oxide layer of Al, at 3.6×10¹⁴ cations/cm²", "family": "thinner and thicker dipole layers between amorphous silica and largely crystalline hafnia", "design": {"dopant": "Al", "codopant": null, "share": 50, "cations": 4}, "added_cations_1e14_per_cm2": {"Al": 3.63}, "method": "Learned potentials made this structure. NEP89 quenched the two films, and PET-MAD relaxed them, and then, with every mass set to 25 u, melted the middle of the stack at 5000 K, held it at 3200 K for 4.5 ps, cooled it to 1400 K in 9 ps and then to 100 K, and relaxed it. r²SCAN at 500 eV (PAW, Γ point, dipole correction) then relaxed it for up to 12 steps, towards 0.12 eV/Å. Atoms tagged 0 stayed where the potentials put them, and those tagged 2 moved as one body. The undoped stacks' and crystalline oxides' values were calculated beforehand in the DFT code, with the same PAW files. A threshold shift is the vacuum step of a blank, which is the same stack with a layer of HfO₂, less this stack's. The blank's layer has as many cations as this one. What HSE06 adds to the blank is taken from a blank with eight. No cell was tested for whether bonds still join the silica to the hafnia.", "check_against_measurements": "At this dose the method failed its check. With La, Al and Y, mean shifts from the blank were 0.165 V off, where predicting no shift gives 0.166, though the three came out in the measured order. From the stack with no layer, which wasn't the check's zero, they were 0.05 V off. The measured values were interpolated or scaled from other doses, and the other elements and quantities are unchecked at this one. Measured with Al alone, in other stacks: +40 mV for each 10¹⁴/cm² (Suarez-Segovia et al., IEEE Electron Device Letters), and +0.12 V for 0.56 nm of its oxide (Zheng et al., IEEE Transactions on Electron Devices, 2022).", "limits": "There is no silicon channel, gate metal or fixed charge, and the layer was put at the interface by hand. The potentials have no explicit long-range electrostatics. PET-MAD's energies favour large dipoles more than r²SCAN's do, so it probably exaggerates differences between layers. The slab's free faces can set its gap. The melt's height is fixed by an assumed volume for each oxide, which the added thickness mostly repeats.", "note": "This is one small glass. Its step scatters from glass to glass by 0.6 to 1.2 V, depending on the layer, so only the mean of many is a prediction. A state's shares are as the DFT code divides it among the atoms, and another division would give other shares.", "zero_of_the_shifts": "The blank only adds HfO₂ to HfO₂, which should shift nothing, yet its vacuum step lies 0.21 ± 0.05 V from that of the stack with no layer, for an unknown cause. So the zero of these shifts is unsure by about that much, and those from the blank were mostly more negative than the measured ones.", "threshold_shift_of_all_cells_V": {"mean": 0.254, "standard_error": 0.081, "cells": 128, "mean_from_the_stack_with_no_layer": 0.468}, "r2SCAN": {"vacuum_step_hafnia_less_silica_eV": -1.507, "slab_gap_eV": 4.02, "highest_filled_state_shares": {"Si": 0.01, "O": 0.94, "Hf": 0.05, "Al": 0.0}, "lowest_empty_state_shares": {"Si": 0.0, "O": 0.39, "Hf": 0.61, "Al": 0.0}, "threshold_shift_V": -0.356, "largest_force_left_eV_per_angstrom": 0.117, "dopants": {"Al": {"effective_coordination_number": 4.24, "oxygen_bond_angstrom": 1.836, "share_of_its_oxygens_on_Si": 0.5, "share_of_its_oxygens_on_Hf": 0.64}}, "Si_O_Si_bridges": 42, "oxygens_on_one_Si": 12, "O_O_bonds": 0}, "structure_from_the_learned_potentials": {"cell_angstrom": [10.5, 10.5, 27.0], "elements": "Si O Si O O O O O O Si O O O O Si Si O Si O Si O O O O Si O Si Si O O Si O O Si Si Si O O O Si O Si O O O Si Si Si Si O O O O O O O O O O O Si Si O O Si O O Si O O O O Hf O O O O O O O O O O O Hf Hf Hf O Hf O O O O O Hf Hf O O Hf O Hf O O O Hf O O O O Hf Hf O O Hf O O O O Hf Hf O O Hf Hf O O Hf O O Hf O O O Hf Hf O O O Hf O Hf O Hf O O O O Al Al O O Al Al O", "tags": "1110101011001010111000011000011000001001101011011110011011100010000111001111212221121112122211122121222212112221222121112112111221111221122122221111111111", "positions_angstrom": [[6.703, 9.028, 10.815], [10.159, 1.523, 10.324], [1.55, 7.268, 13.35], [9.895, 1.526, 6.102], [4.452, 4.672, 14.224], [2.95, 8.216, 5.38], [0.825, 8.351, 14.24], [3.954, 6.67, 8.804], [7.626, 10.024, 9.896], [9.286, 2.716, 11.061], [7.539, 0.433, 5.333], [5.524, 9.154, 5.304], [1.256, 7.483, 11.784], [8.316, 4.594, 7.745], [6.331, 9.585, 13.708], [4.426, 3.384, 8.627], [2.352, 4.373, 11.764], [7.306, 4.359, 9.004], [10.302, 3.912, 11.587], [0.412, 2.685, 6.645], [1.203, 8.597, 7.291], [1.874, 0.763, 8.269], [1.94, 2.366, 6.228], [7.068, 5.635, 9.932], [6.949, 6.163, 11.472], [10.326, 4.081, 6.08], [7.068, 9.426, 5.775], [8.041, 10.284, 8.374], [0.317, 2.795, 8.273], [2.72, 8.595, 9.851], [0.981, 4.329, 12.634], [9.375, 7.399, 7.325], [2.1, 6.208, 6.874], [9.219, 7.242, 5.708], [4.06, 9.236, 6.034], [2.875, 1.327, 7.079], [1.035, 3.319, 13.941], [3.12, 4.274, 8.299], [8.546, 5.795, 5.382], [4.574, 3.054, 13.802], [6.303, 9.901, 12.114], [1.636, 7.568, 6.101], [6.544, 8.014, 14.013], [5.764, 4.244, 8.274], [8.094, 3.259, 10.055], [3.154, 3.052, 11.217], [8.265, 1.59, 6.21], [4.116, 8.251, 9.06], [1.458, 7.618, 10.222], [4.432, 3.211, 10.242], [7.519, 7.703, 11.264], [0.289, 7.352, 5.175], [3.415, 0.221, 6.035], [7.729, 5.1, 12.414], [0.836, 5.709, 13.569], [9.588, 9.929, 8.039], [5.462, 6.303, 12.083], [5.376, 8.657, 9.96], [8.571, 3.85, 14.802], [7.849, 1.303, 7.789], [10.303, 8.498, 8.088], [2.657, 5.803, 8.348], [1.57, 6.152, 9.494], [7.112, 9.356, 7.407], [8.732, 4.411, 6.201], [4.313, 8.902, 7.585], [8.168, 8.371, 5.173], [0.977, 1.735, 9.316], [3.132, 7.177, 13.598], [0.071, 8.219, 9.643], [4.19, 2.051, 7.725], [7.878, 3.098, 5.709], [4.116, 9.636, 16.302], [6.123, 2.813, 13.498], [9.505, 6.095, 15.998], [0.724, 6.45, 18.126], [0.721, 4.232, 21.826], [2.34, 5.402, 16.241], [4.222, 4.233, 21.826], [0.722, 9.482, 21.826], [9.474, 1.823, 19.817], [2.132, 8.627, 16.564], [1.314, 2.767, 16.379], [7.722, 9.48, 21.825], [7.957, 10.055, 16.429], [4.314, 4.427, 16.359], [5.84, 7.169, 17.592], [4.224, 9.481, 21.826], [2.625, 7.063, 17.63], [5.973, 9.798, 20.006], [5.971, 1.825, 19.817], [9.474, 9.798, 20.005], [7.916, 0.584, 18.179], [4.927, 9.979, 14.42], [0.5, 4.663, 15.701], [2.472, 8.331, 21.397], [4.219, 7.041, 21.764], [4.276, 5.746, 18.068], [9.473, 3.081, 21.399], [7.766, 5.928, 18.128], [4.223, 5.666, 20.296], [7.725, 4.232, 21.827], [7.725, 7.039, 21.767], [4.224, 1.791, 21.773], [9.408, 7.263, 17.563], [2.472, 4.55, 20.008], [4.594, 7.657, 15.887], [0.407, 0.646, 14.385], [9.473, 4.545, 20.004], [5.973, 3.081, 21.4], [9.473, 8.33, 21.397], [6.004, 0.183, 16.562], [0.723, 7.039, 21.77], [4.224, 0.419, 20.301], [2.467, 7.077, 19.812], [9.876, 9.103, 16.535], [0.723, 1.79, 21.772], [0.664, 0.878, 18.217], [4.989, 6.695, 13.994], [9.497, 2.069, 17.732], [2.474, 1.828, 19.818], [4.096, 0.526, 18.091], [7.765, 4.487, 16.544], [2.473, 3.083, 21.401], [8.97, 1.327, 15.919], [4.302, 8.411, 18.093], [2.467, 1.675, 17.697], [5.974, 4.548, 20.008], [5.974, 7.074, 19.814], [5.918, 1.877, 17.682], [7.51, 8.308, 17.317], [4.035, 3.03, 17.785], [3.714, 2.396, 12.57], [7.724, 0.416, 20.299], [0.722, 5.668, 20.296], [7.65, 3.04, 17.986], [6.069, 5.715, 16.074], [7.723, 1.789, 21.768], [0.724, 0.418, 20.3], [6.014, 3.254, 16.212], [7.725, 5.665, 20.297], [9.476, 7.074, 19.814], [5.973, 8.331, 21.396], [2.474, 9.802, 20.009], [2.085, 2.16, 10.414], [3.609, 2.54, 15.047], [7.76, 10.361, 14.284], [0.899, 9.539, 15.535], [9.17, 1.107, 14.124], [2.379, 0.419, 15.906], [9.811, 3.959, 17.193], [1.786, 1.861, 14.862], [7.658, 3.629, 13.329], [8.706, 2.192, 12.588]]}, "structure_after_r2SCAN": {"cell_angstrom": [10.5, 10.5, 27.0], "elements": "Si O Si O O O O O O Si O O O O Si Si O Si O Si O O O O Si O Si Si O O Si O O Si Si Si O O O Si O Si O O O Si Si Si Si O O O O O O O O O O O Si Si O O Si O O Si O O O O Hf O O O O O O O O O O O Hf Hf Hf O Hf O O O O O Hf Hf O O Hf O Hf O O O Hf O O O O Hf Hf O O Hf O O O O Hf Hf O O Hf Hf O O Hf O O Hf O O O Hf Hf O O O Hf O Hf O Hf O O O O Al Al O O Al Al O", "tags": "1110101011001010111000011000011000001001101011011110011011100010000111001111212221121112122211122121222212112221222121112112111221111221122122221111111111", "positions_angstrom": [[6.684, 9.031, 10.776], [10.098, 1.477, 10.264], [1.483, 7.219, 13.287], [9.895, 1.526, 6.102], [4.357, 4.612, 14.076], [2.95, 8.216, 5.38], [0.75, 8.302, 14.166], [3.954, 6.67, 8.804], [7.63, 10.031, 9.895], [9.229, 2.685, 10.974], [7.539, 0.433, 5.333], [5.524, 9.154, 5.304], [1.228, 7.49, 11.736], [8.316, 4.594, 7.745], [6.181, 9.604, 13.604], [4.426, 3.384, 8.627], [2.304, 4.356, 11.685], [7.291, 4.376, 8.983], [10.237, 3.897, 11.465], [0.412, 2.685, 6.645], [1.203, 8.597, 7.291], [1.874, 0.763, 8.269], [1.94, 2.366, 6.228], [7.079, 5.674, 9.886], [6.908, 6.192, 11.42], [10.326, 4.081, 6.08], [7.068, 9.426, 5.775], [8.041, 10.284, 8.374], [0.317, 2.795, 8.273], [2.711, 8.601, 9.828], [0.91, 4.311, 12.512], [9.375, 7.399, 7.325], [2.1, 6.208, 6.874], [9.219, 7.242, 5.708], [4.06, 9.236, 6.034], [2.875, 1.327, 7.079], [0.932, 3.287, 13.8], [3.12, 4.274, 8.299], [8.546, 5.795, 5.382], [4.482, 2.989, 13.722], [6.177, 9.92, 12.02], [1.636, 7.568, 6.101], [6.425, 8.052, 13.976], [5.764, 4.244, 8.274], [8.019, 3.244, 10.015], [3.098, 3.017, 11.172], [8.265, 1.59, 6.21], [4.108, 8.248, 9.046], [1.449, 7.626, 10.188], [4.402, 3.182, 10.235], [7.507, 7.725, 11.265], [0.289, 7.352, 5.175], [3.415, 0.221, 6.035], [7.631, 5.102, 12.373], [0.726, 5.678, 13.448], [9.588, 9.929, 8.039], [5.406, 6.351, 11.991], [5.389, 8.633, 9.906], [8.474, 3.788, 14.668], [7.849, 1.303, 7.789], [10.303, 8.498, 8.088], [2.657, 5.803, 8.348], [1.555, 6.158, 9.472], [7.112, 9.356, 7.407], [8.732, 4.411, 6.201], [4.313, 8.902, 7.585], [8.168, 8.371, 5.173], [0.941, 1.702, 9.294], [3.053, 7.079, 13.537], [0.056, 8.226, 9.638], [4.19, 2.051, 7.725], [7.878, 3.098, 5.709], [3.965, 9.625, 16.158], [6.028, 2.749, 13.381], [9.339, 6.064, 15.822], [0.578, 6.411, 17.926], [0.572, 4.205, 21.639], [2.205, 5.373, 16.077], [4.074, 4.205, 21.639], [0.573, 9.454, 21.64], [9.325, 1.796, 19.63], [1.978, 8.646, 16.476], [1.16, 2.745, 16.217], [7.574, 9.453, 21.639], [7.81, 10.015, 16.262], [4.15, 4.398, 16.214], [5.701, 7.154, 17.431], [4.075, 9.453, 21.639], [2.488, 7.044, 17.452], [5.824, 9.771, 19.82], [5.822, 1.798, 19.63], [9.325, 9.77, 19.819], [7.774, 0.561, 18.001], [4.756, 9.997, 14.276], [0.349, 4.63, 15.555], [2.323, 8.303, 21.21], [4.07, 7.013, 21.577], [4.148, 5.72, 17.897], [9.325, 3.054, 21.212], [7.611, 5.901, 17.947], [4.074, 5.638, 20.109], [7.576, 4.204, 21.64], [7.576, 7.012, 21.58], [4.075, 1.764, 21.587], [9.259, 7.232, 17.379], [2.323, 4.523, 19.821], [4.42, 7.641, 15.76], [0.269, 0.616, 14.23], [9.325, 4.518, 19.817], [5.824, 3.053, 21.213], [9.325, 8.303, 21.211], [5.864, 0.162, 16.403], [0.574, 7.012, 21.584], [4.075, 0.391, 20.114], [2.318, 7.049, 19.626], [9.726, 9.072, 16.375], [0.575, 1.763, 21.585], [0.526, 0.851, 18.035], [4.929, 6.65, 13.915], [9.355, 2.042, 17.566], [2.326, 1.801, 19.632], [3.942, 0.498, 17.909], [7.623, 4.467, 16.381], [2.324, 3.055, 21.214], [8.841, 1.291, 15.77], [4.172, 8.392, 17.952], [2.328, 1.66, 17.522], [5.825, 4.521, 19.822], [5.825, 7.046, 19.628], [5.783, 1.857, 17.507], [7.369, 8.281, 17.158], [3.898, 3.008, 17.64], [3.603, 2.313, 12.517], [7.575, 0.388, 20.112], [0.573, 5.64, 20.11], [7.507, 3.02, 17.817], [5.924, 5.717, 15.863], [7.574, 1.762, 21.582], [0.575, 0.391, 20.113], [5.872, 3.247, 16.056], [7.576, 5.638, 20.11], [9.327, 7.046, 19.628], [5.824, 8.304, 21.21], [2.325, 9.775, 19.822], [2.021, 2.118, 10.409], [3.483, 2.518, 14.963], [7.619, 10.376, 14.145], [0.76, 9.53, 15.409], [9.042, 1.084, 13.99], [2.235, 0.4, 15.734], [9.662, 3.938, 17.048], [1.645, 1.831, 14.702], [7.548, 3.59, 13.203], [8.622, 2.167, 12.477]]}, "run_times": ["melt and quench of 2 cells with the learned potential PET-MAD, 64 runs (154 atoms): 1,910 to 7,190 s each on 4 vCPUs (AMD EPYC, Intel Xeon).", "r²SCAN relaxation, 128 runs (154 atoms): 103 to 840 s each on 16 vCPUs (AMD EPYC, Intel Xeon).", "HSE06 single point, 4 runs (154 atoms): 361 to 595 s each on 16 vCPUs (AMD EPYC)."]}